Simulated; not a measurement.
{"formula": "Sc4SnBiN", "space_group": "Cmcm", "property": "magnetic ground state among collinear orders", "method": {"name": "r²SCAN", "program": "dft", "known_error": "On metals with no moment on V to Ni or in an f shell in our tests, it told rightly whether a magnet has a net moment or is an antiferromagnet in 4 of 7, gave moments to 7 of 18 that have no magnetic order, and made weak magnets' moments several times too large. Its competing phases and elements may have used any of our builds. Put on one zero, their energies agreed within 0.13 meV per atom in nine of ten, but about one magnetic run in fifty ended in another state."}, "notes": ["The moments are spins alone, and a site's is that within a sphere whose radius is about 0.4 of its atom's shortest bond.", "A label such as Sc1 counts that element's sites, in the structure's order.", "The values with spin–orbit coupling rest on a further run, with no atom moved and the spins started along c. All the others leave it out.", "The polarisation is averaged over about 0.1 eV."], "caution": "Some of these results are doubtful; see the notes after them.", "values": {"magnetic_order": "ferromagnetic", "kind_of_order_is_decided_in_this_method": true, "net_moment_μB_per_formula_unit": 1.66, "magnetisation_T": 0.13, "site_moments_μB": {"Sc1": 0.24, "Sc2": 0.25, "Sc3": 0.19, "Sn": -0.05, "Bi": -0.04, "N": -0.05}, "spin_polarisation_at_fermi_level_percent": 33, "with_spin_orbit": {"sizes_of_spin_moments_μB": {"Sc": 0.22}, "net_spin_moment_μB_per_formula_unit": 1.74}, "without_it_on_the_same_k_points": {"sizes_of_spin_moments_μB": {"Sc": 0.22}, "net_spin_moment_μB_per_formula_unit": 1.74}, "list_of_orders": [{"order": "parallel spins", "energy_meV_per_magnetic_atom": 0}, {"order": "spins opposed in all of the Sc1–Sc1 pairs at 4.21 Å (0.2 μB on only 3/4 of the Sc)", "energy_meV_per_magnetic_atom": 12.4}, {"order": "no moments", "energy_meV_per_magnetic_atom": 17.9}]}, "structure": {"cell": {"a": 6.194, "b": 15.12, "c": 6.197}, "sites": [["Sc", "4c", 0, 0.0941, 0.25], ["Sc", "4c", 0, 0.4017, 0.25], ["Sc", "8d", 0.25, 0.25, 0], ["Sn", "4c", 0, 0.8945, 0.25], ["Bi", "4c", 0, 0.6021, 0.25], ["N", "4c", 0, 0.2494, 0.25]], "relaxed_in": "r²SCAN", "starting_structure": "a calculated one from the Alexandria database"}, "ground_state": {"method": "r²SCAN", "program": "dft", "energy_above_hull_meV_per_atom": 36}, "notes_on_the_results": {"notes": ["By their coarse meshes of k-points, the list's energies can be several meV off.", "The pairs that N bridges at over 140° are Sc–N–Sc at 4.38 Å (179°) and 4.65 Å (180°). DFT often gives a metal weak moments that the real one lacks, so this one's may not be real.", "This is the lowest state found from nine collinear starts. The list's distances and energies, per Sc, are from rougher runs with fewer k-points, on the structure relaxed from parallel spins. With the two compared states relaxed and with the full k-points, the best other state lies 9.2 meV per Sc higher."]}}